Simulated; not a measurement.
{"title": "A matched pair for the selective deposition of ZrO₂: ZrCl₄, with no inhibitor, on TiN(100) and on SiO₂", "precursor": "ZrCl₄ [zirconium tetrachloride]", "series": ["Selective deposition: each precursor, with no inhibitor, on two surfaces. The first is bare TiN(100), and the second is amorphous SiO₂ with 4.1 OH per nm²"], "method": "Plane-wave PAW DFT, on periodic slabs. Learned potentials quenched any glass and proposed the poses and paths, and r²SCAN+rVV10 refined the lowest, so it gives the structures, bond lengths and charges. The other functionals' energies are single points on those structures, with hybrids only where the slab has a gap. A lower pose or path may exist, and only a few sorts of first reaction were searched.", "known_errors": "Such calculations failed our test of whether they predict a measured selectivity. A kinetic rule, which we fixed beforehand, turned their energies into a call of growth on one surface, on the other, or with no selectivity. It was right for 22 of 50 published cases (44%), where always saying “no selectivity” is right for 25. Of the 25 selective cases it got 6 and had 3 backwards, and it called 9 of the other 25 selective. Where all the functionals agreed it was right for 19 of 38. On 24 further cases it got 11, as does that same guess. This tests the slabs, the energies and that rule together, and says nothing of any one energy's accuracy. The simpler comparisons of rates that are given here weren't tested themselves, and neither they nor the methods' agreement should be read as a forecast of whether or where a film grows. Each surface is one small, ideal patch, which is taken to stay as it is. A rate is that of the most reactive site that was found, however scarce, so a face with few such sites can seem as reactive as one with many. Steps, grain boundaries, dirt, later reactions, the precursor's decomposition in the gas and the growth of nuclei are left out, so a ratio of first steps' rates isn't a film's selectivity. This method's transition states missed our check against measurements: r²SCAN+rVV10 put 18 of 19, mostly of small molecules on silicon and metals, lower against the gas than experiments do, and was off by 0.38 eV on average (76% of their mean size, or 3.7 decades in a rate at 250 °C), and rev-vdW-DF2 by 0.30 eV (59%). A second check judged r²SCAN+rVV10's mean errors by pass marks that we fixed beforehand. Its measurements are mostly of small molecules, and its desorptions mostly of weakly bound ones, near 200 K. The 55 free-energy barriers to desorption from metals were 22% off, mostly too high, which passes, but is no better than guessing one value for all (rev-vdW-DF2 was 30% off, mostly too low, and misses). Without Au and Ag r²SCAN+rVV10's error is 32%, which would miss. The 31 on bare oxides and graphite were 18% off, which passes (rev-vdW-DF2 was 29% off, and misses). The 20 prefactors of desorption were 1.5 decades off, mostly too high, which only just passes, but is no better than guessing one value for all. The 16 free-energy barriers to a first reaction on metals were 26% off, mostly too low, which misses (rev-vdW-DF2 was 26% off, mostly too low, and misses). The 14 free-energy barriers to a layer's decomposition on metals were 51% off, mostly too high, which misses, and is no better than guessing one value for all (rev-vdW-DF2 was 50% off, and misses). The worst was four times too high, in a perfect layer that left its fragments no free site, and 3 more layers gave no value. The 10 chances that a precursor reacts at a collision were 4.2 decades off, too high in 8, which misses, and is no better than guessing one value for all (rev-vdW-DF2 was 4.0 decades off, too high in 8, and misses). About half of those references are our estimates from the dose that saturates a face, whereas the calculation is for its best site. The 12 chances that H₂ or CH₄ reacts at a collision with a metal were 1.6 decades off, too high in 12, which passes (rev-vdW-DF2 was 1.0 decades off, too high in 10, and passes). The 43 full layers' densities were 27% off, which misses. On metals the outcome was right for 42 of 43 molecules that react on heating, and 18 of 27 that leave whole, which misses. Another 5 of its slowest cases hadn't ended. No rate was checked for a precursor of Mo, Ru or Hf, on a native oxide, or for any precursor on a layer. The SiO₂ slab isn't in its lowest form. The values here count from the slab as it was prepared, unless they say otherwise.", "definitions": "Energies are electronic ones, in eV, with no zero-point term. A binding energy, a top and a reaction energy count from the surface and the molecule apart, and are negative where they lie lower. A reaction's top is its highest saddle, or what stands in for one, and its products may lie higher still. Its barrier is that top above the whole molecule's bound state, as it's given. No barrier was searched between that state and the gas or a path's start, so the desorption barrier is taken as the binding's size. A reaction's values are those of the site where its path was followed, and its product may lie lower at another. A table of the fastest reaction's rates takes each method's own fastest at each temperature. A star marks what is bound to the surface, and ·H a molecule or ligand that has taken up a hydrogen.", "rates": {"about": "Rates are by transition-state theory, from each named method's energies on r²SCAN+rVV10's structures, with a value for each temperature. The spread is the range of the methods' logarithms. rev-vdW-DF2 and optB88-vdW are close kin, so their agreement shows little. Gases are ideal, with their translation, rigid rotation, symmetry number and spin. Calculated vibrations are r²SCAN+rVV10's harmonic ones, of the whole molecule and of the surface's light atoms that it engages. A small imaginary one counts as real, and any under 50 cm⁻¹ is raised to that. Every site is taken to cover 0.2 nm², to match the calculated one, to ignore its neighbours and to trap each molecule that strikes it while it's empty. Desorption follows from that by detailed balance. “At once” marks a constant over kT/h, about 10¹³ s⁻¹, where this theory fails and no spread is given. A reaction's rate is how fast an unreacted site is converted for good, if that were its only reaction. A product can fall back until its by-product leaves, or until a further step uses it up, which is assumed to take a second. Only the time that a site spends unreacted is counted, so a rate can exceed that step's. The rate includes the wait for a molecule, so it can't exceed the collisions, and methods that all reach that limit may still differ on the barrier. Tunnelling, other conformers and a weakly bound molecule's free gliding are left out, so the spread isn't the whole error. These are single steps on an ideal face, and not rates of growth.", "celsius": [150, 250, 350], "pressures_Pa": {"precursor": 10}}, "surfaces": {"TiN(100)": {"is": "bare TiN(100)", "work_function_eV": {"r²SCAN+rVV10": 2.79}}, "SiO₂": {"is": "amorphous SiO₂ with 4.1 OH per nm²", "note": "This is one patch of 1.5 nm² of one glass, whose sites differ from each other and from other patches'. It has strained small rings, and hollows about 5 Å deep.", "slab's_band_edges_from_the_vacuum_eV": {"r²SCAN+rVV10": {"highest_filled": -8.15, "lowest_empty": -1.93}, "HSE06-D3(BJ)": {"highest_filled": -9.09, "lowest_empty": -1.75}}}}, "precursor_on_the_clean_surfaces": {"TiN(100)": {"cell": "1.16 nm², 104 atoms before the gas, 3×3 k-points and 510 eV", "whole_molecule": {"held_by": "1 bond between its Zr and the face's N and 4 bonds between its Cl and the face's Ti", "shortest_distances_Å": {"its Zr to the face's N": 2.06, "its Cl to the face's Ti": 2.57}, "its_most_stretched_bond": "Zr–Cl, by 7%", "bader_charge_of_the_bound_molecule_e": -0.74, "binding_energy_eV": {"r²SCAN+rVV10": -3.87, "rev-vdW-DF2": -3.38, "optB88-vdW": -3.54, "spread": "0.49 eV (13%)"}, "vibrations": "calculated", "desorption": {"log10_prefactor_per_second_at_250_C": 18.5, "log10_rate_constant_per_second": {"r²SCAN+rVV10": [-26.2, -17.6, -11.9], "rev-vdW-DF2": [-20.5, -13.0, -8.0], "optB88-vdW": [-22.3, -14.5, -9.2], "spread": [5.7, 4.6, 3.9]}}}, "fastest_reaction_by_r²SCAN+rVV10_at_250_C": {"equation": "ZrCl₄ → ZrCl₃* + Cl*", "doubts": ["Some of these results are doubtful; see the notes after them."], "sort": "scission of its Zr–Cl bond", "lengths_at_its_top_Å": {"Zr–Cl, parting": 3.96}, "bader_charge_of_the_gas's_atoms_at_its_end_e": -0.81, "barrier_eV": {"r²SCAN+rVV10": 1.49, "rev-vdW-DF2": 1.42, "optB88-vdW": 1.39, "spread": "0.10 eV (7%)"}, "top_eV": {"r²SCAN+rVV10": -2.37, "rev-vdW-DF2": -1.97, "optB88-vdW": -2.15, "spread": "0.40 eV (17%)"}, "reaction_energy_eV": {"r²SCAN+rVV10": -2.44, "rev-vdW-DF2": -2.03, "optB88-vdW": -2.21, "spread": "0.41 eV (17%)"}, "vibrations": "calculated", "log10_prefactor_per_second_at_250_C": 13.4, "notes_on_the_results": {"doubts": ["By r²SCAN+rVV10 at 250 °C its product mostly falls back, so its rate rests on the assumed further step, and would be higher if that is quicker."]}}, "log10_rate_of_the_fastest_reaction_per_site_per_second": {"r²SCAN+rVV10": [-15.7, -12.5, -10.3], "rev-vdW-DF2": [-14.8, -11.8, -9.7], "optB88-vdW": [-14.6, -11.5, -9.5], "spread": [1.1, 1.0, 0.8]}}, "SiO₂": {"cell": "1.45 nm², 101 atoms before the gas, 1×1 k-points and 540 eV", "whole_molecule": {"held_by": "2 bonds between its Zr and the face's O and 2 hydrogen bonds between its Cl and the face's H", "shortest_distances_Å": {"its Zr to the face's O": 2.36, "its Cl to the face's H": 2.35}, "its_most_stretched_bond": "Zr–Cl, by 6%", "bader_charge_of_the_bound_molecule_e": -0.04, "binding_energy_eV": {"r²SCAN+rVV10": -1.31, "rev-vdW-DF2": -1.04, "optB88-vdW": -1.28, "HSE06-D3(BJ)": -1.36, "ωB97M-V": -1.42, "spread": "0.38 eV (29%)"}, "vibrations": "calculated", "desorption": {"log10_prefactor_per_second_at_250_C": 17.4, "log10_rate_constant_per_second": {"r²SCAN+rVV10": [3.1, 5.9, 7.7], "rev-vdW-DF2": [6.3, 8.4, 9.9], "optB88-vdW": [3.4, 6.1, 7.9], "HSE06-D3(BJ)": [2.5, 5.4, 7.3], "ωB97M-V": [1.7, 4.8, 6.8], "spread": [4.6, 3.6, 3.1]}}}, "fastest_reaction_by_r²SCAN+rVV10_at_250_C": {"equation": "O–H* + ZrCl₄ → O–ZrCl₃* + HCl", "sort": "exchange of its Cl with the face's O–H", "lengths_at_its_top_Å": {"O–H, parting": 1.39, "H–Cl, forming": 1.43, "Zr–O, forming": 2.12}, "barrier_eV": {"r²SCAN+rVV10": 0.61, "rev-vdW-DF2": 0.58, "optB88-vdW": 0.6, "HSE06-D3(BJ)": 0.64, "ωB97M-V": 0.73, "spread": "0.15 eV (25%)"}, "top_eV": {"r²SCAN+rVV10": -0.69, "rev-vdW-DF2": -0.46, "optB88-vdW": -0.68, "HSE06-D3(BJ)": -0.72, "ωB97M-V": -0.69, "spread": "0.26 eV (38%)"}, "reaction_energy_with_the_by_product_in_the_gas_eV": {"r²SCAN+rVV10": -0.52, "rev-vdW-DF2": -0.41, "optB88-vdW": -0.58, "HSE06-D3(BJ)": -0.65, "ωB97M-V": -0.66, "spread": "0.25 eV (48%)"}, "desorption_barrier_of_the_by_product_eV": {"r²SCAN+rVV10": 0.5, "rev-vdW-DF2": 0.4, "optB88-vdW": 0.49, "HSE06-D3(BJ)": 0.43, "ωB97M-V": 0.48, "spread": "0.10 eV (20%)"}, "vibrations": "calculated", "log10_prefactor_per_second_at_250_C": 12.5}, "log10_rate_of_the_fastest_reaction_per_site_per_second": {"r²SCAN+rVV10": [4.2, 4.2, 4.1], "rev-vdW-DF2": [4.2, 3.7, 3.1], "optB88-vdW": [4.2, 4.2, 4.1], "HSE06-D3(BJ)": [4.2, 4.2, 4.1], "ωB97M-V": [4.2, 4.2, 4.1], "spread": [0.0, 0.5, 1.0]}}}, "comparison": {"about": "These are calculated steps on ideal slabs, and no forecast of whether or where a film grows, even where the methods agree. A rule that we built on such steps called 22 of 50 published cases of selective deposition rightly (44%), where always saying “no selectivity” gets 25. What follows comes from the same states as the rates above. The precursor's uptake is how often an empty site gains it for at least a second. Where the bound molecule stays that long, every collision is assumed to count, less any that a calculated saddle before that state turns back. Otherwise it's the collisions times the chance of its likeliest reaction that leaves its central atom there. It has a range where a product can fall back or carry that atom off, or where the whole molecule, if it ignored its neighbours, would fill most sites but leaves within a second, as the further step that uses that state up takes a second or no time. Where r²SCAN+rVV10 has a by-product leave within that second, its calculated exit is the further step, and gives no range.", "log10_of_the_precursor's_uptake_on_TiN(100)_over_that_on_SiO₂": {"r²SCAN+rVV10": [0.0, 0.0, 0.1], "rev-vdW-DF2": [0.1, 0.5, 1.1], "optB88-vdW": [0.0, 0.0, 0.1], "spread": [0.1, 0.5, 1.0]}, "at_250_C": "By r²SCAN+rVV10, on TiN(100) the precursor binds by 3.9 eV and stays, and is assumed to be taken up at every collision, which is an upper limit, as any barrier on its way in is left out. On SiO₂ the precursor is taken up by reacting (O–H* + ZrCl₄ → O–ZrCl₃* + HCl), at about 10^4 s⁻¹. Its calculated uptake is within tenfold on the two by all 3 methods. It's over 1 s⁻¹ on both by all 3 methods."}, "run_times": {"about": "Measured hours of all the calculations that this pair draws on, most of which other records share. A card is a GPU.", "programs": ["dft", "dft", "PET-MAD-S 1.6.0", "simple-dftd3 1.7"], "r²SCAN+rVV10": {"core_hours": 152.45}, "rev-vdW-DF2": {"core_hours": 16.11}, "optB88-vdW": {"core_hours": 12.87}, "HSE06-D3(BJ)": {"core_hours": 10.02}, "ωB97M-V": {"core_hours": 12.4, "card_hours": 0.01}, "searches, and other runs": {"core_hours": 54.94, "card_hours": 0.03}}}